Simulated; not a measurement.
{"formula": "RbK2GdCr2O8", "space_group": "C2", "property": "electric field gradients and quadrupole couplings", "method": {"name": "r²SCAN+U (U = 1 eV on Cr)", "program": "dft", "known_error": "In our tests on 74 crystals, none a known magnet or with a U, 83 quadrupole couplings lay typically 10% from the measured ones, but small ones can be far off, and in four salts with nearly degenerate d orbitals Fe's Mössbauer splittings were mostly 1.6 to 3 times too large."}, "notes": ["The gradients are for atoms at rest. Vzz is the tensor's principal value of largest size. A coupling is the size of eQVzz/h, for the isotope's tabulated quadrupole moment Q (Stone, IAEA, INDC(NDS)-0833, 2021). A site's number counts its element's sites in the structure's order.", "Spin–orbit coupling is left out, which can move the gradients at and beside Gd. In our tests it moved some heavy elements' by next to nothing, and Bi's in Bi₂Se₃ by over half.", "The gradient at Gd is less sure than the known error says: in our tests on three metals, Gd's was 0.4 to 1.6 times the measured one.", "The gradients are those of the magnetic state, whose order, uneven filling of the orbitals or slight distortion can give a site a gradient or an asymmetry that the structure's symmetry forbids. Where it makes a site's atoms differ, the largest is given. An NQR line leaves out the hyperfine field of that order, which would split it.", "The remaining notes are on the crystal's structure and ground state.", "In our tests on oxides, the gap in r²SCAN with a U missed measured ones by 0.5 eV on average, and was about as often too wide as too narrow.", "r²SCAN+U can choose the wrong magnetic order, or give one to a crystal that really has none.", "With a U, an order of the d orbitals can distort a crystal far more than it really does."], "caution": "Some of these results are doubtful; see the notes after them.", "structure": {"cell": {"a": 10.264, "b": 5.935, "c": 7.618, "beta": 90.05}, "sites": [["Rb", "2a", 0, 0, 0], ["K", "4c", 0.1674, 0.5209, 0.3192], ["Gd", "2b", 0, 0.0199, 0.5], ["Cr", "4c", 0.1663, 0.5233, 0.7639], ["O", "4c", 0.0882, 0.2904, 0.6839], ["O", "4c", 0.0885, 0.7556, 0.6732], ["O", "4c", 0.1686, 0.5582, 0.976], ["O", "4c", 0.1792, 0.0247, 0.3252]], "relaxed_in": "r²SCAN+U (U = 1 eV on Cr)", "starting_structure": "a calculated one from the Open Quantum Materials Database"}, "values": {"sites": {"Rb": {"Vzz_1e21_V_per_m2": -3.01, "asymmetry": 0.05, "isotope": "87Rb", "quadrupole_coupling_size_MHz": 9.7, "highest_NQR_line_MHz": 4.85}, "K": {"Vzz_1e21_V_per_m2": 0.43, "asymmetry": 0.9, "Vzz_axis": "at 89° to its shortest bond (to O)", "isotope": "39K", "quadrupole_coupling_size_MHz": 0.626, "highest_NQR_line_MHz": 0.353}, "Gd": {"Vzz_1e21_V_per_m2": -1.93, "asymmetry": 0.81, "isotope": "155Gd", "quadrupole_coupling_size_MHz": 59.3, "highest_NQR_line_MHz": 32.7}, "Cr": {"Vzz_1e21_V_per_m2": 6.83, "asymmetry": 0.84, "isotope": "53Cr", "quadrupole_coupling_size_MHz": 24.8, "highest_NQR_line_MHz": 13.8}, "O1": {"Vzz_1e21_V_per_m2": -3.83, "asymmetry": 0.63, "isotope": "17O", "quadrupole_coupling_size_MHz": 2.37, "highest_NQR_line_MHz": 0.667}, "O2": {"Vzz_1e21_V_per_m2": 4.85, "asymmetry": 0.65, "isotope": "17O", "quadrupole_coupling_size_MHz": 3.0, "highest_NQR_line_MHz": 0.842}, "O3": {"Vzz_1e21_V_per_m2": -3.57, "asymmetry": 0.21, "isotope": "17O", "quadrupole_coupling_size_MHz": 2.21, "highest_NQR_line_MHz": 0.657}, "O4": {"Vzz_1e21_V_per_m2": 4.12, "asymmetry": 0.92, "isotope": "17O", "quadrupole_coupling_size_MHz": 2.55, "highest_NQR_line_MHz": 0.684}}}, "ground_state": {"method": "r²SCAN+U", "program": "dft", "energy_above_hull_meV_per_atom": 73, "magnetic_order": "ferromagnetic", "kind_of_order_is_decided_in_this_method": false}, "notes_on_the_results": {"notes": ["Where the asymmetry is near 1, Vzz's sign and axis say little.", "The remaining notes are on the crystal's structure and ground state.", "The crystal's relaxation began in space group P-3m1 with 14 atoms in the primitive cell, and didn't keep that symmetry.", "The magnetic order is undecided, since the lowest states are too close to rank with confidence.", "The electrons with a U may settle in several states, and this is the lowest that a search found in this cell."]}, "run_times": {"this_property": ["r²SCAN+U single point with electric field gradients (14 atoms, 196 k-points, spin-polarised): 2.6 min on 16 vCPUs (Intel Xeon)."]}}